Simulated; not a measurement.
{"formula": "LiAlP4O12", "space_group": "Pbcn", "property": "refractive index and optical absorption", "method": {"name": "r²SCAN by independent particles, moved to HSE06's gap, without excitons, local fields, phonons or spin–orbit coupling", "program": "dft", "known_error": "In our tests on 54 crystals with direct gaps over 1.2 eV, it missed the refractive index measured below the gap by 3% on average, while Abbe numbers were about a quarter too high, and absorption near the edge was often only half the measured."}, "notes": ["The onsets share the error of HSE06's gap. In our tests on 19 crystals other than halides to which it gave over 6 eV, HSE06 missed the measured gap, mostly an edge of absorption, by 0.65 eV on average, and was usually too narrow.", "The remaining notes are on the crystal's structure and ground state.", "The gap in r²SCAN is typically 20 to 30% too narrow, by our tests."], "values": {"refractive_index_at_long_wavelengths": 1.53, "electronic_permittivity": 2.33, "refractive_index_at_589_nm": 1.53, "refractive_index_at_589_nm_by_polarisation": {"along a": 1.53, "along b": 1.53, "along c": 1.55}, "birefringence_at_long_wavelengths": 0.016, "birefringence_at_589_nm": 0.017, "abbe_number": 89, "onset_of_direct_absorption_at_1_per_μm_eV": 8.56, "onset_above_band_gap_eV": 0.65, "onset_of_direct_absorption_at_10_per_μm_eV": 9.7, "direct_absorption_at_589_nm_per_μm": 0, "efficiency_of_an_ideal_solar_cell_0.5_μm_thick_by_direct_absorption_percent": 0.0}, "structure": {"cell": {"a": 12.454, "b": 8.256, "c": 8.942}, "sites": [["Li", "4c", 0, 0.0071, 0.25], ["Al", "4c", 0, 0.3673, 0.25], ["P", "8d", 0.1387, 0.1814, 0.0058], ["P", "8d", 0.1482, 0.4645, 0.5111], ["O", "8d", 0.0625, 0.1986, 0.1358], ["O", "8d", 0.067, 0.4729, 0.6336], ["O", "8d", 0.1041, 0.0906, 0.8735], ["O", "8d", 0.1203, 0.3659, 0.3772], ["O", "8d", 0.1802, 0.3577, 0.9592], ["O", "8d", 0.2442, 0.1042, 0.0802]], "relaxed_in": "r²SCAN", "starting_structure": "a calculated one from the Materials Project"}, "ground_state": {"method": "r²SCAN", "program": "dft", "energy_above_hull_meV_per_atom": 1, "magnetic_order": "none"}, "notes_on_the_results": {"notes": ["Every transition is moved up by 1.19 eV, which makes the least direct gap 7.91 eV, as in HSE06. That is also its band gap.", "The transition across r²SCAN's least direct gap, at Γ, is weak: its Kane energy 2|p|²/m is 0.06 eV, as a mean over polarisations (0.18 along a, 0.00 along b and 0.00 along c). That is summed over the 2 transitions within about 0.03 eV of the lowest. The first transition at that point whose mean Kane energy is 1 eV or more lies 1.41 eV higher.", "Direct absorption that is under 1 per μm, but can still matter in a thick piece, begins at the least direct gap of 7.91 eV.", "Some polarisation reaches 1 per μm at 8.46 eV, and at 8.77 eV all of them do, a spread of 0.31 eV. By axis, it is first reached at 8.77 eV along a, 8.58 eV along b and 8.46 eV along c.", "Up to 15 eV, the mean ε₂, smoothed by 0.1 eV, has a peak of 3.0 at 12.1 eV."]}, "run_times": {"this_property": ["HSE06 single point with band energies (72 atoms, 8 k-points, bands at 4 k-points): 40 s on 32 vCPUs (AMD EPYC).", "r²SCAN single point with independent-particle optics (72 atoms, 24 k-points, 12-point k-mesh for the optics, 425 bands, k·p interpolation between the k-points): 1.7 min on 16 vCPUs (AMD EPYC).", "r²SCAN single point with independent-particle optics (72 atoms, 24 k-points, 1 k-point for the optics, 152 empty bands): 43 s on 16 vCPUs (AMD EPYC).", "Together these used 60 vCPU-minutes."]}}